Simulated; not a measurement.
{"formula": "CaCl2", "space_group": "Pnnm", "property": "Seebeck coefficient against doping and temperature", "of": {"carriers": "holes"}, "method": {"name": "Boltzmann equation at a constant relaxation time, on r²SCAN's bands with spin–orbit coupling and without rVV10", "program": "Our DFT code and BoltzTraP2 26.3.1", "known_error": "In our only tests with gaps over 1 eV in r²SCAN, on three oxides and TiCoSb, whose gaps reach 2.2 eV, it fell short of all 14 measured coefficients, typically by a third."}, "notes": ["BoltzTraP2 interpolated the bands from 138 k-points that symmetry leaves distinct, and misses further points near the edges by about 1 meV.", "Each mass is that of one parabolic band with as many holes and the same conductivity or Seebeck coefficient.", "The values without an axis are for grains of all orientations side by side.", "While one sign of carrier conducts, the coefficient depends on how the relaxation time changes with energy, and not on its length. The second set of values has scattering in proportion to the density of states, which in doped crystals missed measurements by more, nearly always falling short, and sometimes had the wrong sign.", "Doping only moves the Fermi level in the static crystal's bands, which is crude at 10²¹ per cm³. Phonon drag and polarons are left out, and whether the crystal can be so doped or so heated isn't calculated.", "The remaining notes are on the crystal's structure and ground state.", "A real form can lie above another if it is made at high pressure or temperature. DFT can also misrank two forms, as r²SCAN puts rutile above anatase, and hcp Co above bcc.", "The gap of a halide in r²SCAN+rVV10 is typically 25 to 35% too narrow, by our tests."], "caution": "Some of these results are doubtful; see the notes after them.", "structure": {"cell": {"a": 6.16, "b": 6.463, "c": 4.124}, "sites": [["Ca", "2a", 0, 0, 0], ["Cl", "4g", 0.2628, 0.3402, 0]], "relaxed_in": "r²SCAN+rVV10", "starting_structure": "a measured one from the Crystallography Open Database"}, "values": {"net_doping_per_cm3": [1e+18, 1e+19, 1e+20, 1e+21], "seebeck_coefficient_microvolt_per_K": {"300 K": [731, 533, 341, 174], "600 K": [836, 638, 440, 247], "900 K": [875, 676, 478, 281]}, "seebeck_coefficient_with_scattering_by_density_of_states_microvolt_per_K": {"300 K": [574, 376, 192, 82], "600 K": [734, 536, 341, 169], "900 K": [816, 618, 421, 234]}, "seebeck_coefficient_by_axis_microvolt_per_K": {"a": {"300 K": [683, 486, 301, 180], "600 K": [861, 663, 466, 281], "900 K": [905, 707, 509, 312]}, "b": {"300 K": [747, 549, 354, 174], "600 K": [830, 631, 433, 238], "900 K": [865, 667, 468, 271]}, "c": {"300 K": [736, 538, 344, 171], "600 K": [831, 633, 435, 241], "900 K": [868, 670, 472, 274]}}, "conductivity_over_relaxation_time_1e18_per_ohm_m_s": {"300 K": [0.0074, 0.074, 0.72, 6.4], "600 K": [0.0056, 0.056, 0.56, 5.4], "900 K": [0.0046, 0.046, 0.46, 4.5]}, "conductivity_over_relaxation_time_by_axis_1e18_per_ohm_m_s": {"a": {"300 K": [0.0045, 0.044, 0.41, 2.9], "600 K": [0.0032, 0.032, 0.32, 3.1], "900 K": [0.0031, 0.031, 0.31, 3.0]}, "b": {"300 K": [0.011, 0.11, 1.1, 11], "600 K": [0.0089, 0.089, 0.88, 8.4], "900 K": [0.007, 0.07, 0.7, 6.8]}, "c": {"300 K": [0.0063, 0.063, 0.62, 5.6], "600 K": [0.0048, 0.048, 0.47, 4.5], "900 K": [0.0038, 0.038, 0.38, 3.7]}}, "fermi_level_below_the_valence_band_top_eV": {"300 K": [-0.14, -0.08, -0.02, 0.05], "600 K": [-0.36, -0.24, -0.12, 0.0], "900 K": [-0.61, -0.43, -0.25, -0.06]}, "conductivity_mass_in_electron_masses": {"300 K": [3.8, 3.8, 3.9, 4.4], "600 K": [5.0, 5.0, 5.0, 5.3], "900 K": [6.1, 6.1, 6.1, 6.3]}, "seebeck_mass_in_electron_masses": {"300 K": [6.3, 6.3, 6.6, 7.6], "600 K": [7.1, 7.1, 7.1, 7.1], "900 K": [6.4, 6.4, 6.4, 6.3]}, "highest_power_factor_over_relaxation_time_1e10_W_per_m_K2_s": {"300 K": 19, "600 K": 33, "900 K": 35}, "doping_at_that_power_factor_per_cm3": {"300 K": 1e+21, "600 K": 1e+21, "900 K": 1e+21}, "seebeck_coefficient_at_that_power_factor_microvolt_per_K": {"300 K": 174, "600 K": 247, "900 K": 281}, "gap_of_these_bands_eV": 6.04}, "ground_state": {"method": "r²SCAN+rVV10", "program": "our DFT code", "energy_above_hull_meV_per_atom": 10, "magnetic_order": "none"}, "repeats": [{"of": "Boltzmann transport at a constant relaxation time", "report": ["It rests on VASP's bands in r²SCAN, with spin–orbit coupling. Only the bands were repeated. Any amount by which they were moved apart is set by the first code's gaps, and is unchecked. The interpolation, the sums and what is assumed of the scattering are the same for both codes.", "The bands then have a gap of 6.05 eV.", "At the same dopings, the Seebeck coefficients in μV/K are 729, 531, 340 and 174 at 300 K; 836, 638, 440 and 247 at 600 K; 875, 676, 478 and 281 at 900 K.", "The doped conductivities over the relaxation time, in 10¹⁸/(Ω m s), are 0.0074, 0.074, 0.72 and 6.4 at 300 K; 0.0056, 0.056, 0.56 and 5.3 at 600 K; 0.0046, 0.046, 0.46 and 4.5 at 900 K."], "run_times": {"this_calculation": ["BoltzTraP2, band interpolation and Boltzmann transport (6 atoms, 15 bands, 138 irreducible k-points): 8 s on 4 vCPUs (AMD EPYC).", "BoltzTraP2, band interpolation and search for valleys (6 atoms, 15 bands, 138 irreducible k-points): 4 s on 4 vCPUs (AMD EPYC)."]}}], "notes_on_the_results": {"notes": ["The bands have a gap of 6.04 eV, against a gap of 6.07 eV without spin–orbit coupling.", "Within 0.3 eV of their top, the valence bands have maxima at Γ (one valley), at a point near k = (0.3, 0, 0) (2 valleys, 0.03 eV lower), at the zone-boundary point k = (0.5, 0, 0) (one valley, 0.06 eV lower) and at Γ (one valley, 0.07 eV lower). Here k is in the reciprocal axes of the conventional cell. Valleys with a barrier of under 15 meV between them count as one.", "The highest power factor is sought among the dopings of 10¹⁷ to 10²¹ per cm³ that give the coefficient the carriers' own sign, and leave the Fermi level within 0.5 eV of the gap. At 300, 600 and 900 K it is still rising at one of those limits.", "The remaining notes are on the crystal's structure and ground state.", "The crystal lies 10 meV per atom above another structure of this formula, one built by analogy in space group Pbca."]}, "run_times": {"this_property": ["Our DFT code, r²SCAN single point, 2 runs (6 atoms): 8 s (54 k-points) and 14 s (240 k-points) on 4 vCPUs (AMD EPYC).", "Our DFT code, r²SCAN single point with band energies, 2 runs (6 atoms, 54 k-points): 6 s (bands at 4 k-points) and 15 s (bands at 87 k-points) on 4 vCPUs (AMD EPYC).", "Our DFT code, r²SCAN+SOC single point with band energies, 2 runs (6 atoms, 54 k-points): 8 s (bands at 54 k-points) and 13 s (bands at 103 k-points) on 16 vCPUs (AMD EPYC).", "Our DFT code, r²SCAN+SOC single point with band energies (6 atoms, 54 k-points, bands at 9 k-points): 13 s on 4 vCPUs (AMD EPYC).", "BoltzTraP2, band interpolation and Boltzmann transport (6 atoms, 15 bands, 138 irreducible k-points): 7 s on 4 vCPUs (AMD EPYC).", "BoltzTraP2, band interpolation and search for valleys (6 atoms, 15 bands, 138 irreducible k-points): 3 s on 4 vCPUs (AMD EPYC).", "Together these used 10 vCPU-minutes."]}}